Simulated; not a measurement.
{"formula": "WPd3Pt12", "space_group": "P4/mmm", "property": "orbital make-up of the electronic states", "method": {"name": "r²SCAN, with Löwdin's projections of the states", "program": "our DFT code", "known_error": "In our tests on 61 crystals, our DFT code and VASP agreed within 0.05 eV on a centre and 1 point on a share nine times in ten, but another choice of orbitals often changes a share by 10 to 60% of itself, and typically moves a centre by 0.1 eV, or by 0.3 for an early metal's d and 0.7 for a metal's p."}, "notes": ["Our DFT code projects the states on free atoms' orbitals, made orthogonal by Löwdin's method, and our own script averages over energy, so counts and shares are approximate.", "A shell's centre is the mean energy of the middle 80% of its filled states, over all its element's atoms, and its marks are the means around their 10% and 90% points. Its count includes its share of the bonds, so a formally empty shell has one too.", "Energies are from the Fermi level, and states are counted down to −12 eV, or −17 for W 5d. A shell may have gaps between its marks, so its centre is a mean and needn't be a level. Weight in a distant band can pull a mark far out, and the centre too.", "Densities of states are of both spins, and are converged to about 5%, except beside narrow peaks and in dips. Those at the Fermi level are averaged over about 0.1 eV, so beside a steep edge they take in its tail.", "The rest of the states lies in shells that aren't named, such as most elements' outer s, or in no orbital, as between the atoms. Most metals' empty p shells aren't projected on, so their neighbours' counts and shares take in part of that weight.", "These states are calculated without spin–orbit coupling, which would split Pt 5d and W 5d."], "caution": "The crystal's structure or ground state is in some doubt; see the notes after the results.", "structure": {"cell": {"a": 3.934, "c": 15.698}, "sites": [["W", "1a", 0, 0, 0], ["Pd", "1b", 0, 0, 0.5], ["Pd", "2g", 0, 0, 0.25], ["Pt", "1c", 0.5, 0.5, 0], ["Pt", "1d", 0.5, 0.5, 0.5], ["Pt", "2h", 0.5, 0.5, 0.249], ["Pt", "4i", 0, 0.5, 0.1205], ["Pt", "4i", 0, 0.5, 0.3754]], "relaxed_in": "r²SCAN", "starting_structure": "a calculated one from the Alexandria database"}, "values": {"filled_shells": {"W 5d": {"electrons_per_atom": 4.7, "centre_eV": -4.12, "lower_mark_eV": -7.0, "upper_mark_eV": -0.8}, "Pd 4d": {"electrons_per_atom": 9.2, "centre_eV": -2.76, "lower_mark_eV": -5.5, "upper_mark_eV": -0.5}, "Pt 5d": {"electrons_per_atom": 8.9, "centre_eV": -3.52, "lower_mark_eV": -6.2, "upper_mark_eV": -0.7}}, "states_at_the_fermi_level_per_eV_per_atom": 1.27, "mean_states_per_eV_per_atom_in_ranges_from_the_fermi_level": {"−1.5 to 0 eV": 1.22, "−0.3 to 0 eV": 1.5, "0 to 0.3 eV": 1.01, "0 to 1.5 eV": 0.62}, "shares_at_the_fermi_level_percent": {"Pt 5d": 71, "Pd 4d": 20, "W 5d": 4, "the rest": 4}, "states_at_the_fermi_level_per_eV_per_atom_of_its_element": {"W 5d": 0.86, "Pd 4d": 1.37, "Pt 5d": 1.21}}, "ground_state": {"method": "r²SCAN", "program": "our DFT code", "energy_above_hull_meV_per_atom": 26, "magnetic_order": "ferromagnetic", "kind_of_order_is_decided_in_this_method": false}, "notes_on_the_results": {"notes": ["Within 1.5 eV of the Fermi level the density of states, per eV and atom and averaged over about 0.1 eV, is highest (1.57) at −0.20 eV. Within 1.5 eV of the Fermi level it is lowest (0.40) at +1.20 eV.", "The remaining notes are on the crystal's structure and ground state.", "The magnetic order is undecided, since the lowest states are too close to rank with confidence. DFT often gives a metal weak moments that the real one lacks, so this one's may not be real.", "The moments vanish in a run with spin–orbit coupling, so the magnetic order that is given may exist only without it."]}, "run_times": {"this_property": ["Our DFT code, r²SCAN single point with density of states (16 atoms, 243 k-points, 1,445-point k-mesh for the density of states, spin-polarised): 1.7 min on 16 vCPUs (Intel Xeon)."]}}